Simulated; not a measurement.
{"title": "Diffusion of Bi through HfN, by N vacancies", "series": ["Bi in conducting nitrides, on a non-metal's site", "Guests in HfN, on the N site"], "method": "Plane-wave PAW DFT in our DFT code, in a neutral periodic cell of the ideal crystal, of fixed size, at 0 K, with no zero-point energy or spin–orbit coupling. The learned potential PET-OMat-S 1.0 proposed starting structures, and gives none of the values. r²SCAN relaxed them with quicker settings: a 2×2×2 k-mesh, a smearing of 0.2 eV, coarser grids, larger cores for a host's late metals, and plane waves that fade out around 390 eV. r²SCAN's energies are single points at those structures, on a 6×6×6 mesh (interpolated from a coarser one) with that cutoff at 510 eV and a search for lower electronic and magnetic states, and are extrapolated from a smearing of 0.1 eV to none. PBEsol, RPBE and optB86b-vdW gave single points on the coarse mesh, with spin only where r²SCAN has moments and with those structures stretched to each one's own lattice, and take r²SCAN's correction for the mesh. As a second code, VASP repeated r²SCAN's single points on the coarse mesh, at 600 eV and with its own PAW datasets, and takes the same correction. It's left out where its run seems to have lost the guest's moment, or didn't converge.", "search": "The potential found 5 forms and tried 50 paths between them. r²SCAN then made 7 relaxations, screened the saddles that could matter by single points, and made 4 climbing-image elastic bands, from bent starts. No saddle's vibrations were calculated. The search allows one vacancy, within 5.8 Å of the guest, and at most one host atom on a wrong site, so it leaves out clusters of vacancies. This is diffusion through the perfect lattice, while in a real film grain boundaries are often much faster.", "definitions": "The migration barrier is the highest saddle of the lowest path found on which the guest can travel without end, over the defect's lowest form. The pair has to travel as a whole, so the vacancy must also get round the guest, or leave it and come back. A binding energy is positive where the two attract. The activation energies are the highest saddle over the lone guest on its site, with and without the cost of making the vacancy, and hold at low temperature while few guests are paired. But where a vacancy costs less than the binding energy, most guests on these sites are paired in equilibrium, so the one with equilibrium vacancies counts from the pair, and equals the migration barrier. Clusters aren't allowed for. A guest that prefers another sort of site has to pay that difference too. A removed host atom goes to a reservoir at either of two limits. Each is where the host meets that pure element (hexagonal close-packed Hf; N₂ gas) or, if that comes first, where the other element's vacancies cost nothing. Each method has its own limits, which are named as in r²SCAN. These are outer bounds, which ignore antisites, the host's other compounds and any that the guest would form. A relaxation volume is by how much the defect would swell a free crystal, and directions are on the conventional cell's three axes.", "known_errors": "Against measurements, the main method's activation energies with equilibrium vacancies, taken at a pure element's chemical potential or midway between the two and not at these records' narrower limits, were 51% off on average (2.25 eV, and at worst 101% too high, for Mo in MoSi₂) for 10 cases in TiC, ZrC, NbC, NiAl, MoSi₂, TiSi₂, CoSi₂ and TiN, and 9 were too high. That misses our mark for the values. The other functionals erred alike. The cell's size and the search's limits explain a part. The rest, which wasn't tested, is probably that real samples are off stoichiometry, and diffuse by clusters of defects or along boundaries. So diffusion in a real film may be many decades faster. The barrier wasn't checked apart from the other terms. In tests, a final mesh 1.6 times as dense moved 9 barriers by 0.01 eV on average (0.4% of their size, and 0.03 eV at most), and 21 vacancies' formation energies by 0.03 eV on average (1.4% of their size, and 0.13 eV at most). Cells of twice the size moved 14 barriers by 0.09 eV on average (3.0% of their size, and 0.39 eV at most), and 12 vacancies' formation energies by 0.07 eV on average (2.3% of their size, and 0.29 eV at most). VASP in our DFT code's place moved 7 barriers by 0.01 eV on average (0.3% of their size, and 0.02 eV at most), and 4 vacancies' formation energies by 0.01 eV on average (0.3% of their size, and 0.02 eV at most). The search can miss a lower path or form. Of 53 routes that a test searched again, twice as hard and with other potentials, 4 ended with a saddle or a resting form over 0.1 eV lower, and 2 with one that much higher, by up to 23% of the barrier. Binding energies are less sure in proportion. The denser mesh moved 7 of them by 0.03 eV on average (9% of their size, and 0.06 eV at most), and the larger cells moved 10 by 0.04 eV (10%, and 0.14 eV at most).", "host": {"name": "HfN", "structure": "rock salt", "space_group": "Fm-3m (225)", "r²SCAN lattice constants, Å": [4.526, 4.526, 4.526], "r²SCAN bulk modulus, GPa": 282, "supercell": "128 sites, at least 12.8 Å from their images", "formation energy, eV per atom": {"r²SCAN": -1.88, "PBEsol": -1.88, "RPBE": -1.46, "optB86b-vdW": -1.88, "r²SCAN in VASP": -1.92}, "r²SCAN mean Bader charges, e": {"Hf": 2.02, "N": -2.02}, "r²SCAN chemical potentials, in eV from the pure elements'": {"Hf-rich (where N vacancies cost nothing)": {"Hf": -0.43, "N": -3.33}, "N-rich (where Hf vacancies cost nothing)": {"Hf": -1.31, "N": -2.44}}}, "values": {"migration barrier, eV": {"r²SCAN": 3.16, "PBEsol": 3.22, "RPBE": 2.83, "optB86b-vdW": 3.19, "r²SCAN in VASP": 3.25}, "vacancy's formation energy, eV": {"against pure N": {"r²SCAN": 3.33, "PBEsol": 3.4, "RPBE": 2.54, "optB86b-vdW": 3.44, "r²SCAN in VASP": 3.42}, "Hf-rich (where N vacancies cost nothing)": {"r²SCAN": 0.0, "PBEsol": 0.0, "RPBE": 0.0, "optB86b-vdW": 0.0, "r²SCAN in VASP": 0.0}, "N-rich (where Hf vacancies cost nothing)": {"r²SCAN": 0.89, "PBEsol": 1.9, "RPBE": 0.77, "optB86b-vdW": 1.66, "r²SCAN in VASP": 1.02}}, "activation energy with equilibrium vacancies, eV": {"Hf-rich (where N vacancies cost nothing)": {"r²SCAN": 3.16, "PBEsol": 3.22, "RPBE": 2.83, "optB86b-vdW": 3.19, "r²SCAN in VASP": 3.25}, "N-rich (where Hf vacancies cost nothing)": {"r²SCAN": 3.57, "PBEsol": 4.73, "RPBE": 3.2, "optB86b-vdW": 4.41, "r²SCAN in VASP": 3.79}}, "binding energy of the lowest pair, eV": {"r²SCAN": 0.48, "PBEsol": 0.39, "RPBE": 0.4, "optB86b-vdW": 0.44, "r²SCAN in VASP": 0.48}, "activation energy at a fixed concentration of vacancies, eV": {"r²SCAN": 2.68, "PBEsol": 2.83, "RPBE": 2.43, "optB86b-vdW": 2.75, "r²SCAN in VASP": 2.77}, "r²SCAN binding energy of a pair 5.54 Å apart, partly with the quicker settings, eV": 0.04, "the path's highest hop that moves the guest": {"in which": "the guest moves 3.01 Å", "its top over the lowest pair, eV": {"r²SCAN": 3.01, "PBEsol": 2.98, "RPBE": 2.83, "optB86b-vdW": 3.0, "r²SCAN in VASP": 3.08}}, "directions": "That barrier is for travel in all three dimensions.", "agreement": "r²SCAN, PBEsol, RPBE and optB86b-vdW put the migration barrier from 2.83 to 3.22 eV, a spread of 12% of r²SCAN's value."}, "rates": {"about": "Each is log₁₀ of a rate in s⁻¹, as ν exp(−E/kT) with that functional's energy. ν is 17 THz, the frequency in a sine-shaped well of the limiting hop's r²SCAN height, length and mass. That leaves out the entropy and the number of equivalent hops, which can add two or more decades, and an error of 0.1 eV is 0.75 decades at 400 °C.", "one pair's passages over the highest saddle": {"100 °C": {"r²SCAN": -29.5, "PBEsol": -30.3, "RPBE": -25.0, "optB86b-vdW": -29.8}, "400 °C": {"r²SCAN": -10.4, "PBEsol": -10.9, "RPBE": -7.9, "optB86b-vdW": -10.6}, "800 °C": {"r²SCAN": -1.6, "PBEsol": -1.9, "RPBE": -0.1, "optB86b-vdW": -1.7}}}, "the lowest form, in r²SCAN": {"form": "The guest is on a site of N, 0.16 Å from its centre. Empty site: N (4.4 Å from the guest).", "guest's nearest atoms' distances, Å": {"Hf": [2.58, 2.58, 2.58, 2.58, 2.61, 2.65], "N": [3.15, 3.15, 3.15, 3.16, 3.26, 3.26, 3.26, 3.26, 3.35, 3.35]}, "guest's Bader charge, e": -1.32, "guest's Bader volume, Å³": 22.9, "guest's moment, μB": 0.0, "relaxation volume, Å³": 25.4, "atoms around the guest (x y z from it, Å)": "Hf -0.19 2.57 0.00; Hf -0.19 0.00 2.57; Hf -0.19 0.00 -2.57; Hf -0.19 -2.57 0.00; Hf 2.61 0.00 0.00; Hf -2.65 0.01 0.01; N 2.13 0.00 -2.32; N 2.13 -2.32 0.00; N 2.14 2.32 0.00; N 2.14 0.00 2.32; N -0.15 -2.30 -2.30; N -0.16 2.30 2.30; N -0.16 2.30 -2.31; N -0.16 -2.31 2.30; N -2.45 0.00 -2.29; N -2.45 -2.29 0.01; N -2.45 2.30 0.00; N -2.45 0.00 2.30"}, "the highest saddle, in r²SCAN": {"on a hop in which": "an atom of N moves 1.82 Å", "that atom's nearest atoms' distances, Å": {"Hf": [1.98, 2.0, 2.04]}, "guest's nearest atoms' distances, Å": {"Hf": [2.54, 2.56, 2.57, 2.64, 2.66, 2.7], "N": [2.95, 3.11, 3.26, 3.26, 3.27, 3.28]}, "guest's Bader charge, e": -1.38, "guest's Bader volume, Å³": 24.0, "guest's moment, μB": 0.0, "relaxation volume, Å³": 34.1, "atoms around the guest (x y z from it, Å)": "Hf -0.45 -0.40 2.47; Hf -0.17 2.52 -0.43; Hf 2.52 -0.17 -0.45; Hf -0.19 -2.62 -0.27; Hf -2.63 -0.19 -0.30; Hf -0.14 -0.13 -2.69; N 1.31 0.57 2.58; N 2.18 2.20 -0.34; N -0.18 -2.51 2.08; N 2.15 -2.44 -0.29; N -2.44 2.15 -0.27; N -2.57 -0.18 2.03; N 2.15 -0.13 -2.61; N -0.13 2.16 -2.61; N -2.44 -2.43 -0.25"}, "path": {"about": "Energies here are r²SCAN's with the quicker settings, over form A, which is the lowest with the final ones. These hops can be repeated without end, and each round advances the guest by 1.6 Å along [1 0 1] on average.", "forms": {"A": {"energy, eV": 0.0, "form": "The guest is on a site of N, 0.16 Å from its centre. Empty site: N (4.4 Å from the guest)."}, "B": {"energy, eV": 0.41, "form": "The guest is on a site of N, 0.1 Å from its centre. Empty site: N (3.1 Å from the guest)."}, "C": {"energy, eV": 2.87, "form": "The guest is on a site of N, 0.39 Å from its centre. Empty or shared sites: N (2.9 Å from the guest), N (2.9 Å from the guest). An atom of N (3.0 Å from the guest) lies off the sites, 1.97 Å from an atom of Hf."}}, "hops": [{"from": "B", "to": "C", "in which": "an atom of N moves 1.82 Å", "top, eV": 3.3}, {"from": "C", "to": "B", "in which": "an atom of N moves 1.82 Å", "top, eV": 3.3}, {"from": "B", "to": "B", "in which": "the guest moves 3.01 Å", "top, eV": 3.08}]}, "run_times": ["r²SCAN relaxation of the perfect supercell, in our DFT code (128 atoms): 129 s on 16 vCPUs (AMD EPYC).", "r²SCAN single points at the full cutoff, on the fine mesh with a search for lower electronic states, and on the coarse mesh, in our DFT code, 6 runs (127 to 128 atoms): 49 to 58 s each on one H100.", "single points in PBEsol, RPBE, optB86b-vdW, in our DFT code, 2 runs (127 to 128 atoms): 206 to 237 s each on 8 vCPUs (AMD EPYC).", "relaxations of a reference crystal or molecule in each functional, in our DFT code, 8 runs (2 to 6 atoms): 8 to 62 s each on 8 vCPUs (AMD EPYC).", "a search for forms and paths with the learned potential PET-OMat-S 1.0, which only proposes structures (127 atoms): 805 s on 8 vCPUs (Intel Xeon).", "a stretch of the search for the lowest path, which is many r²SCAN relaxations and elastic bands, in our DFT code (127 atoms): 122 s on one H100.", "single points in PBEsol, RPBE, optB86b-vdW, in our DFT code, 2 runs (127 to 128 atoms): 12 to 24 s each on one H100.", "a search for single sites' forms with the learned potential PET-OMat-S 1.0, which only proposes structures, 2 runs (127 to 128 atoms): 68 to 258 s each on 4 vCPUs (AMD EPYC, Intel Xeon).", "r²SCAN relaxations of one site, in our DFT code, 2 runs (127 to 128 atoms): 124 to 178 s each on 8 vCPUs (AMD EPYC, AMD EPYC 9755)."]}